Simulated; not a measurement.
{"title": "the dangling bond of (*Si)₂(*SiF)Si• taking I from CF₃I, on Si(100)-(2×1), with one F on each dimer atom", "sort": "a dangling bond's halogenation", "process": "chemical etching, by neutral molecules or atoms in a vacuum, with no ions, light or solvent", "equation": "(*Si)₂(*SiF)Si• + CF₃I(g) → (*Si)₂(*SiF)SiI + CF₃(g)", "notation": "A star marks an atom that is bound to the rest of the solid, a dot a dangling bond, and (g) one molecule or atom in the gas.", "surface": "Si(100)-(2×1), with one F on each dimer atom. On the reacting Si atom, F was taken off, which leaves a dangling bond.", "molecules": ["CF₃I, trifluoroiodomethane"], "series": [{"series": "A dangling bond takes a halogen from a molecule (the surface: Si(100)-(2×1), with one F on each dimer atom; the site: 1; the atom's end groups: none; the atom's bonds to the solid: 3)", "what_changes": "the etchant", "here": "CF₃I"}, {"series": "A dangling bond takes a halogen from a molecule (the etchant: CF₃I; the atom's end groups: none; the atom's bonds to the solid: 3)", "what_changes": "the surface and its site", "here": "Si(100)-(2×1), with one F on each dimer atom; site 1; (*Si)₂(*SiF)Si"}], "method": {"slab": "The slab was cut from the bulk crystal, with 7 atomic layers and an H-capped back. The lowest 2 layers and their H are held. For this record DFT relaxed all but the 32 held atoms of the slab's 79 (Si₅₆H₁₆F₇), in a periodic cell of 10.87 by 10.87 Å at 90° (1.18 nm²) that is 27.5 Å high. The cell's sides and the held atoms' places were set beforehand, with our DFT code, another plane-wave PAW code.", "dft": "Plane-wave PAW DFT in VASP 6.6.1, with a cutoff of 500 eV, a 2×2 mesh of k-points shifted from Γ by 0.5 and 0.5 of a step, Gaussian smearing of 0.01 eV and a dipole correction. Each gas is one molecule in a box, at the same cutoff. The PAW datasets are VASP's C_GW_new, F_GW_new, H_GW, I and Si, whose projectors are applied in real space on slabs. Structures were converged on r²SCAN+rVV10's own forces, to 0.03 eV/Å unless a doubt says otherwise, by our optimiser, in which a learned potential only chooses the next point. Each energy is then a single point from a fresh start, with its total moment held at a whole number. Where a closed shell on a slab had orbitals that polarise easily, or a narrow gap, a start with opposed moments was tried too, and a triplet if that won, if the gap was narrow or, in r²SCAN+rVV10, if one atom had filled and empty levels close together. A molecule with a small gap was tried at other total moments. Other methods began from r²SCAN+rVV10's moments, and on a slab kept an open shell's total. The lowest state is given, and that search can miss a lower one. The values in HSE06-D3(BJ), rev-vdW-DF2 and RPBE are such single points on r²SCAN+rVV10's structures, and not those methods' own minima or saddles. RPBE has no dispersion term, so can put a state that dispersion binds, as it does a large adsorbed molecule, far too high. Short launches in RPBE start each run, seed its spins, and print the charges of r²SCAN+rVV10's orbitals, which they then hold still. Their energies and forces, of which VASP can warn, aren't used. HSE06's exact exchange is on VASP's coarser grid (PRECFOCK = Fast), which by an estimate puts about 1% of such cases off by 0.02 to 0.05 eV, or over 10% of a small value.", "search": "Paths were searched with the potential PET-MAD (PET-MAD-S 1.6, learned from r²SCAN without spin), with D3(BJ) added. From 1 choice of reacting atoms it relaxed 80 poses with the bonds half made, tried to climb from 16 of them to saddles, and drove the bonds from 10 other starts, and found 10 paths, repeats included. One of the lowest paths was then tried in DFT. A lower path, or another reaction altogether, may exist. Any barrier between the gas and the path's start wasn't searched for in DFT. Beside those counts, a second search from 40 new starts, with another learned potential, offered DFT two further paths. The path that is given came from it. The lowest product was also sought by a second search, from new starts.", "clusters": "A value “on a cluster” is the slab's in HSE06-D3(BJ), plus the named method's less HSE06-D3(BJ)'s on CH9F3ISi4, which is cut from each structure around the reacting atoms, with H on its 9 cut bonds. A gas is its own cluster. Those runs are PySCF's, all-electron and scalar-relativistic (X2C), with density fitting and no counterpoise correction. The functionals are in x2c-TZVPPall with added diffuse functions, and the VV10 and rVV10 terms are evaluated on densities that were converged without them. Whatever the cluster leaves out, such as most of a molecule's binding by dispersion, stays the hybrid's. As a test of the cut, the change from r²SCAN+rVV10 to HSE06-D3(BJ) in the reaction energy differs by 0.00 eV between cluster and slab, or 0% of that value. In six steps of deposition, ωB97M-V's values on a cluster lay a mean 0.07 eV (6%) from its values on the whole slab in our DFT code, mostly binding more, and 0.19 eV (25%) for one adsorption.", "zero_point_terms": "They are harmonic, from the vibrations of 9 atoms at and around the reacting bonds, with all the others held. DFT's are from central differences of 0.03 Å, which soften the turning of an X–H, so that a free H₂'s or HF's reads up to about 200i cm⁻¹. "}, "known_errors": ["For five abstractions of H from silanes and germane by H or Br atoms in the gas, whose measured activation energies are 0.03 to 0.22 eV, r²SCAN+rVV10 and HSE06-D3(BJ) gave no barrier, and CCSD(T) on r²SCAN+rVV10's paths was 67% too low, so all missed our mark. These checks, and any counts of repeated searches, are from calculations in our DFT code, another code. The quickest 26 of 28 steps that were searched afresh in both codes had the same sort of outcome, though in one a search found only a part of the path. Their r²SCAN+rVV10 barriers and other energies differed by a mean 0.018 eV (under 2%), and by at most 0.05 eV but for two reaction energies (0.13 and 0.28 eV), whose searches probably found different products. The other 2 weren't compared.", "In a random 44 steps with a whole barrier, a harder search from another seed moved that by a mean 0.04 eV (3%), and lowered no highest saddle by over 0.05 eV, but in two it found only a barrier 0.3 or 0.5 eV (5 or 48%) higher. Of eight with a partial or stray path, it lowered one by 1.05 eV (75% of those barriers' mean). Of 11 with no barrier, it gave a saddle in one. ", "Energies are electronic ones, extrapolated to no smearing, with no zero-point, thermal or entropy terms and no spin–orbit coupling. They hold for this slab and coverage, and the slab's size wasn't varied for this case."], "doubts": ["Semilocal DFT spreads an unpaired electron too widely, which usually lowers a radical's barriers, and can remove them."], "reacting_bonds": {"mechanism_searched": "The reacting Si atom takes I from the molecule, whose rest leaves as a radical.", "site_and_mechanism": "directly", "bonds_to_form": ["Si49–I84"], "bonds_to_break": ["I84–C80"]}, "outcome": "No barrier was found along this path. DFT followed it downhill to the reacted state. It starts 0.13 eV below the reactants apart, with the gas's nearest atom 4.1 Å from one of the surface's. The step's largest rise is from the path's end to the products apart.", "values": [{"quantity": "barrier from the path's start to its end", "definition": "No saddle was found, in r²SCAN+rVV10. The other methods didn't test that.", "eV": {"r²SCAN+rVV10": 0.0}}, {"quantity": "largest rise", "definition": "Each method's own largest rise from one state to a later one, between the reactants and the products, among the states that it calculated. In r²SCAN+rVV10 it's from the path's end to the products apart.", "eV": {"r²SCAN+rVV10": 0.14, "HSE06-D3(BJ)": 0.1, "rev-vdW-DF2": 0.13, "RPBE": 0.0, "ωB97M-V on a cluster": 0.09}, "agreement": "The slab's 3 methods with dispersion span 0.04 eV, or 29% of r²SCAN+rVV10's value.", "zero_point_term_to_add_eV": {"r²SCAN+rVV10": -0.01}}, {"quantity": "reaction energy", "definition": "The energy of the products apart less that of the reactants apart. It's negative where the step releases energy. The surface after was relaxed from this path's end, and may not be in its lowest form.", "eV": {"r²SCAN+rVV10": -0.61, "HSE06-D3(BJ)": -0.71, "rev-vdW-DF2": -0.48, "RPBE": -0.34, "ωB97M-V on a cluster": -0.61}, "agreement": "The slab's 3 methods with dispersion agree on the sign, and span 0.23 eV, or 38% of r²SCAN+rVV10's value. RPBE, without dispersion, has the same sign as r²SCAN+rVV10.", "zero_point_term_to_add_eV": {"r²SCAN+rVV10": -0.02}}, {"quantity": "reaction energy before anything leaves", "definition": "The energy of the path's end less that of the reactants apart.", "eV": {"r²SCAN+rVV10": -0.75, "HSE06-D3(BJ)": -0.81, "rev-vdW-DF2": -0.61, "RPBE": -0.26, "ωB97M-V on a cluster": -0.71}, "agreement": "The slab's 3 methods with dispersion agree on the sign, and span 0.20 eV, or 27% of r²SCAN+rVV10's value. RPBE, without dispersion, has the same sign as r²SCAN+rVV10.", "zero_point_term_to_add_eV": {"r²SCAN+rVV10": -0.01}}, {"quantity": "desorption energy of what leaves", "definition": "The energy of the products apart less that of the path's end. It includes the surface's relaxation afterwards, and no barrier to it was searched for.", "eV": {"r²SCAN+rVV10": 0.14, "HSE06-D3(BJ)": 0.1, "rev-vdW-DF2": 0.13, "RPBE": -0.07, "ωB97M-V on a cluster": 0.09}, "agreement": "The slab's 3 methods with dispersion agree on the sign, and span 0.04 eV, or 29% of r²SCAN+rVV10's value. RPBE, without dispersion, has the opposite sign to r²SCAN+rVV10.", "zero_point_term_to_add_eV": {"r²SCAN+rVV10": -0.01}}], "notes": ["A separate search over sites and conformers found no product of this equation alone that lies more than 0.05 eV below this path's."], "states": {"about": "All of these are r²SCAN+rVV10's, unless a key names another method. An atom's number is its place in the cell, and a bonded neighbour is any atom within about 1.3 times the sum of the covalent radii, which at a saddle can be a mere contact. Energies count from the surface before the step, with any arriving gas far away. An atom's moment is that within its Voronoi cell. A slab's gap and edges are those of the whole thin slab at its k-points, surface states and underside included, so they aren't the material's own. Those points omit Γ, so they can overstate even the slab's gap, and serve only to compare states. Where a molecule has no bound empty level, its LUMO is a state of its box. The dipole is the whole cell's, and is positive where its positive end is on top. Bader's charges are left out where their basins were doubtful, and on a slab with covalent bonds between like atoms, where their signs can mislead. Hirshfeld's are on another scale, and are usually several times smaller. ", "in_order": [{"state": "the surface before the step", "is": "a minimum", "bonded_neighbours_Å": {"Si49": "Si41 2.34, Si48 2.34, Si52 2.40"}, "hirshfeld_charges_e": {"Si49": 0.04}, "moments_muB": {"cell": 1.0, "Si49": 0.66}, "gap_eV": {"r²SCAN+rVV10": 1.09, "HSE06-D3(BJ)": 1.44}, "band_edges_from_the_vacuum_eV": {"r²SCAN+rVV10": {"highest_filled": -6.46, "lowest_empty": -5.38}, "HSE06-D3(BJ)": {"highest_filled": -6.73, "lowest_empty": -5.29}}, "dipole_e_Å": -0.9}, {"state": "the arriving gas", "is": "a molecule of CIF₃", "lengths_Å": {"I84–C80": 2.16}, "bonded_neighbours_Å": {"C80": "F82 1.33, F83 1.33, F81 1.33, I84 2.16", "I84": "C80 2.16"}, "hirshfeld_charges_e": {"C80": 0.25, "I84": 0.01}, "homo_lumo_gap_eV": {"r²SCAN+rVV10": 4.69, "HSE06-D3(BJ)": 5.58}}, {"state": "the path's start", "is": "no minimum, but the point from which DFT's free relaxation began, as the potential's search placed it", "energy_eV": -0.13, "lengths_Å": {"Si49–I84": 4.47, "I84–C80": 2.16}}, {"state": "the path's end", "is": "a minimum", "energy_eV": -0.75, "lengths_Å": {"Si49–I84": 2.45, "I84–C80": 3.38}, "bonded_neighbours_Å": {"Si49": "Si48 2.35, Si41 2.35, Si52 2.42, I84 2.45", "C80": "F82 1.32, F83 1.32, F81 1.32", "I84": "Si49 2.45"}, "hirshfeld_charges_e": {"Si49": 0.05, "C80": 0.24, "I84": 0.01}, "moments_muB": {"cell": 1.0, "C80": 0.7}, "gap_eV": {"r²SCAN+rVV10": 1.44, "HSE06-D3(BJ)": 1.89}, "dipole_e_Å": -0.9}, {"state": "the surface after the step", "is": "a minimum", "lengths_Å": {"Si49–I84": 2.45}, "bonded_neighbours_Å": {"Si49": "Si48 2.35, Si41 2.35, Si52 2.42, I84 2.45", "I84": "Si49 2.45"}, "hirshfeld_charges_e": {"Si49": 0.05, "I84": 0.02}, "gap_eV": {"r²SCAN+rVV10": 1.44, "HSE06-D3(BJ)": 1.89}, "band_edges_from_the_vacuum_eV": {"r²SCAN+rVV10": {"highest_filled": -6.53, "lowest_empty": -5.09}, "HSE06-D3(BJ)": {"highest_filled": -6.89, "lowest_empty": -5.0}}, "dipole_e_Å": -0.86}, {"state": "the leaving gas", "is": "a molecule of CF₃", "bonded_neighbours_Å": {"C80": "F83 1.32, F81 1.32, F82 1.32"}, "hirshfeld_charges_e": {"C80": 0.25}, "moments_muB": {"molecule": 1.0, "C80": 0.74}, "homo_lumo_gap_eV": {"r²SCAN+rVV10": 3.85, "HSE06-D3(BJ)": 4.78}}]}, "structures": {"about": "Positions in Å of the reacting groups and the atoms that hold them, with the vacuum along +z. The minima and saddles are r²SCAN+rVV10's. The slab is periodic in its plane, so two bonded atoms may be printed a cell apart.", "the path's start": "Si41 4.13 6.74 13.73; Si48 1.41 4.02 13.73; Si49 3.24 4.92 14.89; Si52 4.93 3.22 14.92; C80 0.39 6.44 20.54; F81 0.54 5.74 21.67; F82 0.62 7.72 20.81; F83 -0.87 6.31 20.13; I84 1.75 5.73 19.03", "the path's end": "Si41 4.14 6.74 13.71; Si48 1.42 4.01 13.71; Si49 3.21 4.95 14.91; Si52 4.92 3.24 14.93; C80 0.05 6.84 19.13; F81 0.28 6.12 20.21; F82 0.02 8.13 19.42; F83 -1.05 6.45 18.52; I84 2.52 5.62 17.16"}, "run_times": ["search for the step's paths with the learned potential PET-MAD and D3(BJ) (84 atoms): 738 s on 16 vCPUs (AMD EPYC).", "starts for a second search with the learned potential PET-MAD and D3(BJ) (84 atoms): 297 s on 8 vCPUs (AMD EPYC).", "searches for saddles and their ends with a learned potential, and not DFT (84 atoms): 50 s on one shared H100.", "single points on a second search's paths with the learned potential PET-MAD and D3(BJ) (84 atoms): 100 s on 4 vCPUs (AMD EPYC).", "search for the lowest product with the learned potential PET-MAD and D3(BJ) (84 atoms): 122 s on 16 vCPUs (Intel Xeon).", "first guesses at the step's saddles with the learned potential PET-MAD and D3(BJ) (84 atoms): 212 s on 16 vCPUs (AMD EPYC).", "relaxations with a learned potential, and not DFT (80 atoms): 9 s on one shared H100.", "checks of the proposed structures with the learned potential PET-MAD and D3(BJ) (84 atoms): 32 s on 8 vCPUs (Intel Xeon).", "single points of a molecule or a capped cluster in HSE06-D3(BJ), ωB97M-V, r²SCAN+rVV10, in a triple-zeta basis, in PySCF, 5 runs (4 to 18 atoms): 82 to 458 s each on 8 vCPUs (AMD EPYC)."]}